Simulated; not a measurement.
{"formula": "CoPd3", "space_group": "P6_3/mmc", "property": "relaxed structure and formation energy", "method": {"name": "r²SCAN", "program": "dft", "known_error": "On magnetic metals in our tests, it missed measured formation enthalpies by 0.08 eV per atom and volumes by 2% on average. Its competing phases and elements may have used any of our builds. Put on one zero, their energies agreed within 0.13 meV per atom in nine of ten, but about one magnetic run in fifty ended in another state."}, "notes": ["A learned potential took the relaxation's first steps, and DFT finished it. No distortion of lower symmetry was looked for, except any that an order of spins or orbitals brings, so the crystal may be unstable against one.", "The hull is built from a list of measured and predicted phases of these elements, in the same method. Most of those were relaxed by a learned potential and then loosely by DFT, which in a few left the potential's cell as it was.", "In our tests the cohesive energies of 22 transition metals missed by 0.4 eV per atom on average, and a compound carries its elements' errors in proportion.", "The states at the Fermi level are averaged over about 0.1 eV.", "The formation energy is relative to ferromagnetic fcc Co (lower in r²SCAN than its usual form) and fcc Pd (ferromagnetic in r²SCAN, unlike the real metal; the moments lower that metal by about 10 meV per Pd atom).", "r²SCAN puts the magnetic metals Cr, Fe and Co too low in energy beside many of their compounds, so one that has been made can seem unstable, most of all where that element is among its competing phases. In our tests, the formation energies of CoSb, Co₂P, Zr₂Co, HfCo₂, FeGe, FeSi and Cr₃Si lay about 0.1 to 0.2 eV per atom above measured ones, but those of Pt's alloys with Cr or Fe (CrPt₃, FePt, FePt₃ and Fe₃Pt) lay about as far below.", "r²SCAN can give a metal moments that are too large, or that the real one lacks, and can choose the wrong order."], "caution": "Some of these results are doubtful; see the notes after them.", "structure": {"cell": {"a": 5.449, "c": 4.433}, "sites": [["Co", "2c", "1/3", "2/3", 0.25], ["Pd", "6h", 0.8307, 0.6614, 0.25]], "relaxed_in": "r²SCAN", "before_relaxation": {"source": "a calculated one from the Materials Project", "space_group": "P6_3/mmc", "cell": {"a": 5.493, "c": 4.465}, "sites": [["Co", "2c", "1/3", "2/3", 0.25], ["Pd", "6h", 0.8302, 0.6604, 0.25]]}}, "values": {"formation_energy_eV_per_atom": 0.023, "energy_above_hull_meV_per_atom": 47, "cohesive_energy_eV_per_atom": 4.23, "band_gap_eV": 0.0, "states_at_fermi_level_per_eV_per_atom": 1.05, "unenhanced_sommerfeld_coefficient_mJ_per_K2_per_mol_of_atoms": 2.46, "density_g_per_cm3": 11.02, "volume_Å3_per_atom": 14.25, "magnetic_order": "ferromagnetic", "kind_of_order_is_decided_in_this_method": true, "net_moment_μB_per_formula_unit": 3.16, "dimensions_of_bonding": 3, "is_polar": false, "nearest_neighbours_Å": {"Pd–Pd": 2.68, "Co–Pd": 2.7}, "neighbours": {"Co": "12 Pd (6 at 2.70 and 6 at 2.72 Å) [anticuboctahedron]", "Pd": "8 Pd (2 at 2.68, 4 at 2.73 and 2 at 2.77 Å) and 4 Co (2 at 2.70 and 2 at 2.72 Å) [anticuboctahedron]"}, "shortest_distances_of_other_pairs_Å": {"Co–Co": 3.85}, "lowest_mixture_of_other_formulas": [{"formula": "CoPd2", "space_group": "I4/mmm", "share_of_atoms": 0.625, "formation_energy_eV_per_atom": -0.025, "structure_is_from": "Alexandria"}, {"formula": "CoPd8", "space_group": "I4/mmm", "share_of_atoms": 0.375, "formation_energy_eV_per_atom": -0.021, "structure_is_from": "OQMD"}], "energy_above_that_mixture_meV_per_atom": 47}, "measured": ["Measured on Pd3Co (phase not stated): saturation moment per atom 0.85 μB (extrapolated to 0 K and infinite field, magnetic induction).", "Measured on CoPd3 (phase not stated): saturation moment per atom 0.84 μB."], "notes_on_the_results": {"notes": ["Another structure of this formula, one from Alexandria in space group P4/mmm, lies 42 meV per atom below the crystal. That structure has a formation energy of −0.019 eV per atom and 14.1 Å³ per atom, and is listed with 4 atoms in its primitive cell. On its own mesh of k-points, that structure's gap is zero in r²SCAN.", "A distortion to a lower symmetry strains the crystal by up to 0.8% and shifts atoms by up to 0.03 Å, which is averaged out in the structure that is given."]}, "run_times": {"relaxation_and_ground_state": ["The learned potential PET-OMat, first guess at the structure, which DFT may not use (8 atoms): 12 s on 4 vCPUs (AMD EPYC).", "r²SCAN single point, 7 runs (8 atoms, spin-polarised): from 17 s (5×5×5 k-mesh) to 1.8 min (1,100 k-points) on 4 vCPUs, summing to 5.4 min.", "r²SCAN single point (16 atoms, 196 k-points, spin-polarised, light settings): 20 s on 16 vCPUs (AMD EPYC).", "r²SCAN relaxation, 3 runs (8 atoms, spin-polarised): from 49 s (441 k-points, 6 steps) to 60 s (1,100 k-points, 4 steps) on 16 vCPUs (AMD EPYC), summing to 2.8 min.", "r²SCAN single point (8 atoms, 392 k-points, light settings): 8 s on 4 vCPUs (Intel Xeon).", "r²SCAN single point, 10 runs (spin-polarised): from 12 s (16 atoms, 192 k-points, light settings) to 44 s (32 atoms, 96 k-points, light settings) on 16 vCPUs (AMD EPYC), summing to 4.1 min.", "r²SCAN relaxation, 3 runs (16 atoms, spin-polarised): from 25 s (180 k-points, 6 steps) to 46 s (550 k-points, 4 steps) on 16 vCPUs (AMD EPYC), summing to 1.7 min.", "r²SCAN single point with band energies (8 atoms, 768 k-points, bands at 317 k-points, spin-polarised): 35 s on 16 vCPUs (AMD EPYC).", "Together these used 2.9 vCPU-hours."]}}